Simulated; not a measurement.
{"formula": "Co4GeN", "space_group": "C2/c", "property": "Bader charges", "method": {"name": "r²SCAN, with Bader's analysis of the density", "program": "our DFT code", "known_error": "In our tests on over 100 crystals, our DFT code's and VASP's mean charges of an element differed by 0.01 e in the median, and by about 0.3 e at most, in perchlorates, where our DFT code's match a calculation with all the electrons."}, "notes": ["Sites are numbered by element in the order of the structure's list, and are given only where an element's atoms differ by 0.05 e or more.", "A Bader charge is not an oxidation state: in a salt it's usually smaller, and in an alloy it also counts how the atoms share the space.", "Our own script averages the atoms' charges, and gives any maximum of the density on a bond between two like atoms of a non-metal or metalloid to those atoms.", "Electrons between the atoms, as in an electride, count as an atom's unless the density has a maximum there.", "The remaining notes are on the crystal's structure and ground state.", "r²SCAN can give a metal moments that are too large, or that the real one lacks, and can choose the wrong order.", "r²SCAN puts the magnetic metals Cr, Fe and Co too low in energy beside many of their compounds, so this crystal's energy above the hull may be too high."], "structure": {"cell": {"a": 11.422, "b": 4.542, "c": 5.108, "beta": 107.6}, "sites": [["Co", "8f", 0.094, 0.0943, 0.9385], ["Co", "8f", 0.1891, 0.4364, 0.6618], ["Ge", "4e", 0, 0.3646, 0.25], ["N", "4c", 0.25, 0.25, 0]], "relaxed_in": "r²SCAN", "starting_structure": "a calculated one from the Alexandria database"}, "values": {"mean_charges_e": {"Co": 0.32, "Ge": -0.01, "N": -1.27}, "charges_of_unlike_sites_e": {"Co1": 0.23, "Co2": 0.41}, "mean_basin_volumes_Å3": {"Co": 10.5, "Ge": 13.6, "N": 7.7}}, "ground_state": {"method": "r²SCAN", "program": "our DFT code", "energy_above_hull_meV_per_atom": 173, "magnetic_order": "antiferromagnetic"}, "run_times": {"this_property": ["Our DFT code, r²SCAN single point with Bader charges (12 atoms, 768 k-points, spin-polarised): 4.0 min on 16 vCPUs (Intel Xeon)."]}}